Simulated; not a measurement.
{"formula": "Zn3TeS2", "space_group": "Cc", "property": "surface energy and band edges", "of": {"face": "(3 3 -1)", "terminations": ["Zn, with Zn2TeS2 at 0.20 Å beneath it as cut", "Zn2TeS2, with Zn at 0.20 Å beneath it as cut"]}, "method": {"name": "r²SCAN on a slab, with HSE06 for the band edges that are marked so", "program": "dft", "known_error": "In our tests on ten faces, ionisation energies were on average 0.4 eV off in HSE06 and 0.8 in r²SCAN, and up to 1.1 and 1.7 too low (MgO), and seven faces' affinities 0.3 and 0.4 eV off on average, and up to 0.9 and 1.2; the surface energy is untested."}, "notes": ["The cut breaks 6.0 Zn–S (2.34 to 2.38 Å) and 3.0 Zn–Te (2.61 to 2.63 Å) bonds per nm², for the two new faces together.", "The slab's two sides differ, so its energy and stress are their means, and any pair of numbers is in the order of the terminations.", "The slab is bare and stoichiometric. A learned potential (PET-OMat) chose its cut and starting positions, from which r²SCAN relaxed it, with its middle held. A reconstruction may have been missed.", "The values leave out spin–orbit coupling.", "The remaining notes are on the crystal's structure and ground state.", "The gap in r²SCAN is typically 20 to 30% too narrow, by our tests."], "structure": {"cell": {"a": 6.892, "b": 11.947, "c": 6.883, "beta": 109.35}, "sites": [["Zn", "4a", 0, 0.0813, 0], ["Zn", "4a", 0.0364, 0.2355, 0.5024], ["Zn", "4a", 0.0448, 0.3992, 0.0326], ["Te", "4a", 0.4021, 0.0859, 0.1348], ["S", "4a", 0.4005, 0.2568, 0.6369], ["S", "4a", 0.4021, 0.4171, 0.1359]], "relaxed_in": "r²SCAN", "starting_structure": "a calculated one from the Alexandria database", "slab": {"atoms": 108, "thickness_A": 17.9, "surface_cell": {"a": 6.9, "b": 19.48, "gamma": 90.1}}}, "values": {"mean_surface_energy_J_per_m2": 0.42, "ionisation_energy_eV": [5.78, 5.77], "electron_affinity_eV": [3.74, 3.73], "ionisation_energy_hse06_eV": [6.11, 6.1], "electron_affinity_hse06_eV": [3.53, 3.52], "mean_tensile_surface_stress_averaged_over_directions_N_per_m": 0.3, "outer_atoms_move_out_from_slab_middle_A": [{"Zn": -0.5}, {"S": 0.04, "Te": 0.33, "Zn": -0.5}]}, "ground_state": {"method": "r²SCAN", "program": "dft", "energy_above_hull_meV_per_atom": 42, "magnetic_order": "none"}, "run_times": {"this_property": ["The learned potential PET-OMat, first guess at the structure, which DFT may not use (12 atoms): 12 s on 4 vCPUs (AMD EPYC).", "The learned potential PET-OMat, screening and relaxations of candidate slabs, 3 runs (at most 128 atoms): from 53 s (1 face) to 5.6 min (14 faces) on 16 vCPUs (AMD EPYC), summing to 7.5 min.", "r²SCAN relaxation in a fixed cell, 6 runs (cell with vacuum): from 15 s (24 atoms, 9 k-points, 4 steps) to 89 s (108 atoms, 3 k-points, 5 steps) on 16 vCPUs (AMD EPYC), summing to 4.6 min.", "r²SCAN single point, 6 runs: from 16 s (12 atoms, 45 k-points) to 46 s (36 atoms, 9 k-points, cell with vacuum) on 4 vCPUs (AMD EPYC), summing to 2.5 min.", "r²SCAN single point, 8 runs (cell with vacuum): from 27 s (72 atoms, 2 k-points) to 1.7 min (108 atoms, 6 k-points) on 16 vCPUs (AMD EPYC), summing to 8.2 min.", "r²SCAN single point with band energies, 3 runs (cell with vacuum): from 35 s (36 atoms, 9 k-points, bands at 20 k-points) to 3.9 min (108 atoms, 6 k-points, bands at 11 k-points) on 16 vCPUs (AMD EPYC), summing to 7.5 min.", "r²SCAN single point with band energies, 2 runs (12 atoms, bands at 1 k-point): 11 s (3×3×3 k-mesh) and 12 s (36 k-points) on 4 vCPUs (AMD EPYC).", "HSE06 single point, 4 runs: from 13 s (12 atoms, 36 k-points) to 4.2 min (72 atoms, 4 k-points, cell with vacuum) on 16 vCPUs (AMD EPYC), summing to 6.7 min.", "Together these used 9.4 vCPU-hours.", "These runs were for 3 cuts of its faces together."]}}